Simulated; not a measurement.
{"material": "BaZrO₃/Sr₀.₅Pb₀.₅Zr₀.₂₅Hf₀.₇₅O₃ on Sr₀.₅Pb₀.₅Zr₀.₂₅Hf₀.₇₅O₃(001)", "family": "junctions of perovskite oxides", "design": {"substrate": "Sr0.5Pb0.5Zr0.25Hf0.75O3", "face": "001", "first": "BaZrO3", "second": "Sr0.5Pb0.5Zr0.25Hf0.75O3"}, "junction": "BaZrO₃/Sr₀.₅Pb₀.₅Zr₀.₂₅Hf₀.₇₅O₃ on Sr₀.₅Pb₀.₅Zr₀.₂₅Hf₀.₇₅O₃(001)", "structure": "perovskite", "substrate": "Sr₀.₅Pb₀.₅Zr₀.₂₅Hf₀.₇₅O₃", "face": "(001)", "method": {"program": "dft", "version": "0.2.0 for most permittivities and relaxations of superlattices", "settings": "PAW at 520 eV. Each layer is relaxed in r²SCAN as a strained bulk crystal. Its band edges are those of a dielectric-dependent hybrid, which is PBE0 with its share of exact exchange set once to the inverse of the layer's electronic permittivity in r²SCAN. r²SCAN adds the shifts from a finer k-mesh and from spin–orbit coupling. The potentials at the atoms of an r²SCAN superlattice line up the two layers, whose middles are held while the interfaces relax, and the barriers are the mean of its two interfaces'."}, "check_against_measurements": {"summary": "The barrier for holes was compared with five measured junctions (Schafranek et al., 2011; Treske et al., 2015; Baniecki et al., 2017; Kim et al., 2019; Hoffmann et al., 2026), which are too few for a verdict. Two of the five are photoemission values that their authors think 0.3 and 0.4 eV too small, and two more junctions were left out since laboratories disagree. Its mean error was 0.58 eV in a value, more than the measured values' mean size of 0.34 eV, and 0.43 eV in a change between two junctions, which beats predicting no change (0.73 eV) only through one of the five. Two barriers calculated as 1.1 eV were measured as 0.16 and 0.30 eV, and one calculated as −0.54 eV as 0.15 eV. HSE06, which hadn't been chosen beforehand, did better on the same five, with 0.37 eV in a value and 0.16 eV in a change. The barrier for electrons did worse than predicting no change, with a mean error of 1.2 eV on six junctions, whose values were derived from valence offsets and gaps, or from tunnelling fits that their authors call underestimates (Kim et al., 2017 and 2019; Cho et al., 2021). Alloys and the gaps are unchecked.", "properties": {"barrier for holes": {"bar": "missed, with too few cases, an error in a change of 0.43 eV, against a bar of 0.35 and 0.73 for predicting no change, and an error in a value of 0.58 eV, against a bar of 0.17", "least_change_taken_as_resolved": "0.75 eV"}}, "failed": {"barrier for electrons": "an error in a change of 0.83 eV, against a bar of 0.13 and 0.27 for predicting no change"}}, "warnings": "An alloy is one small ordered cell, the interfaces are undoped, and the atoms don't vibrate. Whether a layer could be grown, or would relax its strain, separate or take another structure, is untested. Each bulk layer keeps a centre of inversion, so a ferroelectric is calculated unpolarised. The superlattice's free planes can polarise. In five junctions with a titanate, barring their moves in the plane changed the r²SCAN line-up by up to 0.05 eV. Relaxed in the DFT code's r²SCAN, eleven alloys' lattice constants lay from 0.1% below to 0.8% above the interpolated ones, so an alloy's strains can be out by that much. Two B cations in equal amounts are in rock-salt order, whose gap may be far from a random alloy's. The layers share an AO plane at one interface and a BO₂ plane at the other, and the barriers are the mean of the two. Those planes leave no charge even where the cations' valences differ, so any electron gas is left out.", "definitions": "The barrier for electrons is the second layer's conduction edge less the first's, and that for holes is the first's valence edge less the second's. Of the four methods, the last is the result, and the only one that the check against measurements speaks of. The substrate only sets the lattice in the plane. Strain is positive under tension, against a lattice that in an alloy is interpolated linearly between calculated ones.", "barriers_from_the_first_layer_into_the_second_eV": {"r²SCAN": {"electrons": 0.677, "holes": -0.754}, "HSE06": {"electrons": 0.664, "holes": -1.042}, "dielectric-dependent hybrid": {"electrons": 0.607, "holes": -1.119}, "that hybrid with spin–orbit coupling": {"electrons": 0.15, "holes": -1.124}}, "calculated_alignment": "staggered (type II)", "layers": [{"material": "BaZrO₃", "is_an_ordered_model_of_an_alloy": false, "strains_along_the_cell_vectors_in_the_plane_percent": [-2.39, -2.39], "principal_strains_in_the_plane_percent": [-2.39, -2.39], "strain_along_the_growth_percent": 1.61, "mean_bonds_A": {"Zr–O": 2.091}, "mean_B_O_B_angles_degrees": {"in the plane": 165.8, "across the plane": 180.0}, "electronic_permittivity_r2scan": 4.51, "share_of_exact_exchange": 0.222, "orbitals_of_the_edges_r2scan": {"valence": {"O 2p": 0.986, "Ba 5p": 0.006}, "conduction": {"O 2p": 0.011, "Zr 4d": 0.988}}, "gap_eV": {"r²SCAN": 3.835, "HSE06": 4.815, "dielectric-dependent hybrid": 5.312, "that hybrid with spin–orbit coupling": 5.287}, "structure_before_relaxing_A": {"symbols": ["O", "O", "O", "O", "O", "O", "O", "O", "O", "O", "O", "O", "Zr", "Zr", "Zr", "Zr", "Ba", "Ba", "Ba", "Ba"], "cell": [[5.805, 0.0, 0.0], [0.0, 5.805, 0.0], [0.0, 0.0, 8.532837]], "positions": [[1.306125, 1.596375, -0.213329], [4.208625, 1.306125, 0.213329], [1.596375, 4.498875, -0.213329], [4.498875, 4.208625, 0.213329], [0.290239, 0.0, 2.133209], [2.612261, 2.9025, 2.133209], [1.596375, 1.306125, 4.479747], [4.498875, 1.596375, 4.053089], [1.306125, 4.208625, 4.479747], [4.208625, 4.498875, 4.053089], [-0.290239, 0.0, 6.399627], [3.192739, 2.9025, 6.399627], [0.0, 0.0, 0.0], [2.9025, 2.9025, 0.0], [0.0, 0.0, 4.266418], [2.9025, 2.9025, 4.266418], [2.9025, 0.0, 2.133209], [0.0, 2.9025, 2.133209], [2.9025, 0.0, 6.399627], [0.0, 2.9025, 6.399627]]}, "structure_after_relaxing_A": {"symbols": ["O", "O", "O", "O", "O", "O", "O", "O", "O", "O", "O", "O", "Zr", "Zr", "Zr", "Zr", "Ba", "Ba", "Ba", "Ba"], "cell": [[5.805, 0.0, 0.0], [0.0, 5.805, 0.0], [0.0, 0.000591, 8.545384]], "positions": [[1.270176, 1.632923, 8.545154], [4.172676, 1.270168, 0.00023], [1.632324, 4.535423, 8.545154], [4.534824, 4.172668, 0.00023], [0.000801, 0.000148, 2.136346], [2.901699, 2.902648, 2.136346], [1.632324, 1.270464, 4.272921], [4.534824, 1.632627, 4.272462], [1.270176, 4.172964, 4.272921], [4.172676, 4.535127, 4.272462], [5.804199, 0.000443, 6.409038], [2.903301, 2.902943, 6.409038], [0.0, 0.0, -0.0], [2.9025, 2.9025, -0.0], [0.0, 0.000295, 4.272692], [2.9025, 2.902795, 4.272692], [2.902955, 0.000148, 2.136346], [-0.000455, 2.902648, 2.136346], [2.902045, 0.000443, 6.409038], [0.000455, 2.902943, 6.409038]]}}, {"material": "Sr₀.₅Pb₀.₅Zr₀.₂₅Hf₀.₇₅O₃", "is_an_ordered_model_of_an_alloy": true, "strains_along_the_cell_vectors_in_the_plane_percent": [0.0, 0.0], "principal_strains_in_the_plane_percent": [0.0, 0.0], "strain_along_the_growth_percent": -0.04, "mean_bonds_A": {"Zr–O": 2.101, "Hf–O": 2.087}, "mean_B_O_B_angles_degrees": {"in the plane": 158.1, "across the plane": 158.0}, "electronic_permittivity_r2scan": 4.9, "share_of_exact_exchange": 0.204, "orbitals_of_the_edges_r2scan": {"valence": {"O 2p": 0.769, "Pb 6s": 0.223}, "conduction": {"O 2s": 0.017, "O 2p": 0.032, "Zr 4d": 0.325, "Hf 5d": 0.5, "Pb 6p": 0.121}}, "gap_eV": {"r²SCAN": 3.758, "HSE06": 4.437, "dielectric-dependent hybrid": 4.801, "that hybrid with spin–orbit coupling": 4.312}, "structure_before_relaxing_A": {"symbols": ["O", "O", "O", "O", "O", "O", "O", "O", "O", "O", "O", "O", "Zr", "Hf", "Hf", "Hf", "Sr", "Pb", "Sr", "Pb"], "cell": [[5.805, 0.0, 0.0], [0.0, 5.805, 0.0], [0.0, 0.0, 8.209]], "positions": [[1.306125, 1.596375, -0.205238], [4.208625, 1.306125, 0.205238], [1.596375, 4.498875, -0.205238], [4.498875, 4.208625, 0.205238], [0.290232, 0.0, 2.05225], [2.612268, 2.9025, 2.05225], [1.306125, 1.596375, 4.309738], [4.208625, 1.306125, 3.899262], [1.596375, 4.498875, 4.309738], [4.498875, 4.208625, 3.899262], [-0.290232, 0.0, 6.15675], [3.192732, 2.9025, 6.15675], [0.0, 0.0, 0.0], [2.9025, 2.9025, 0.0], [0.0, 0.0, 4.1045], [2.9025, 2.9025, 4.1045], [2.9025, 0.0, 2.05225], [0.0, 2.9025, 2.05225], [2.9025, 0.0, 6.15675], [0.0, 2.9025, 6.15675]]}, "structure_after_relaxing_A": {"symbols": ["O", "O", "O", "O", "O", "O", "O", "O", "O", "O", "O", "O", "Zr", "Hf", "Hf", "Hf", "Sr", "Pb", "Sr", "Pb"], "cell": [[5.805, 0.0, 0.0], [-0.0, 5.805, 0.0], [-0.001218, -0.005196, 8.205956]], "positions": [[1.282989, 1.626631, 7.869787], [4.129562, 1.24037, 0.258475], [1.67422, 4.559434, 7.947481], [4.520793, 4.173172, 0.336169], [0.399976, 0.07056, 2.060063], [2.513401, 2.949206, 2.052249], [1.302427, 1.59845, 4.434446], [4.160792, 1.258836, 3.842262], [1.64299, 4.540968, 4.363694], [4.501355, 4.201354, 3.77151], [5.403806, -0.075756, 6.145893], [3.290381, 2.850598, 6.153707], [-0.0, -0.0, 0.0], [2.9025, 2.9025, 0.0], [-0.000609, -0.002598, 4.102978], [2.901891, 2.899902, 4.102978], [2.926993, -0.135413, 2.055754], [-0.048301, 2.824063, 2.058855], [2.876789, 0.130217, 6.150202], [0.047083, 2.975741, 6.147101]]}}], "superlattice": {"thicknesses_A": {"BaZrO₃": 23.5, "Sr₀.₅Pb₀.₅Zr₀.₂₅Hf₀.₇₅O₃": 26.7}, "atoms_held": [1, 3, 6, 8, 11, 14, 17, 20, 23, 26, 29, 31, 34, 36, 39, 42, 45, 48, 51, 53, 56, 59, 63, 66, 70, 73, 76, 79, 82, 85, 89, 92, 95, 98, 102, 105, 108, 111, 115, 118], "structure_before_relaxing_A": {"symbols": ["O", "O", "O", "O", "O", "O", "O", "O", "O", "O", "O", "O", "O", "O", "O", "O", "O", "O", "O", "O", "O", "O", "O", "O", "O", "O", "O", "O", "O", "O", "O", "O", "O", "Zr", "Zr", "Zr", "Zr", "Zr", "Zr", "Zr", "Zr", "Zr", "Zr", "Zr", "Ba", "Ba", "Ba", "Ba", "Ba", "Ba", "Ba", "Ba", "Ba", "Ba", "Ba", "O", "O", "O", "O", "O", "O", "O", "O", "O", "O", "O", "O", "O", "O", "O", "O", "O", "O", "O", "O", "O", "O", "O", "O", "O", "O", "O", "O", "O", "O", "O", "O", "O", "O", "O", "O", "O", "O", "O", "Zr", "Zr", "Zr", "Hf", "Hf", "Hf", "Hf", "Hf", "Hf", "Hf", "Hf", "Hf", "Hf", "Sr", "Sr", "Sr", "Pb", "Pb", "Pb", "Sr", "Sr", "Sr", "Sr", "Pb", "Pb", "Pb"], "cell": [[5.805, 0.0, 0.0], [0.0, 5.805, 0.0], [-0.003958, -0.015262, 50.169163]], "positions": [[1.266217, 1.61707, 50.168933], [1.270176, 1.632923, 8.545154], [1.270176, 1.633514, 17.090538], [4.172676, 1.270759, 8.545614], [4.172676, 1.27135, 17.090998], [1.628366, 4.51957, 50.168933], [1.632324, 4.535423, 8.545154], [1.632324, 4.536014, 17.090538], [4.534824, 4.173259, 8.545614], [4.534824, 4.17385, 17.090998], [0.000801, 0.000148, 2.136346], [0.000801, 0.000739, 10.68173], [0.000801, 0.00133, 19.227114], [2.901699, 2.902648, 2.136346], [2.901699, 2.903239, 10.68173], [2.901699, 2.90383, 19.227114], [1.632324, 1.270464, 4.272921], [1.632324, 1.271055, 12.818305], [1.632324, 1.271646, 21.363689], [4.534824, 1.632627, 4.272462], [4.534824, 1.633218, 12.817846], [4.534824, 1.633809, 21.36323], [1.270176, 4.172964, 4.272921], [1.270176, 4.173555, 12.818305], [1.270176, 4.174146, 21.363689], [4.172676, 4.535127, 4.272462], [4.172676, 4.535718, 12.817846], [4.172676, 4.536309, 21.36323], [5.804199, 0.000443, 6.409038], [-0.000801, 0.001034, 14.954422], [2.903301, 2.902943, 6.409038], [2.903301, 2.903534, 14.954422], [2.903301, 2.904125, 23.499806], [-0.0, 0.0, 0.0], [-0.0, 0.000591, 8.545384], [-0.0, 0.001182, 17.090768], [2.9025, 2.903091, 8.545384], [2.9025, 2.903682, 17.090768], [-0.0, 0.000295, 4.272692], [-0.0, 0.000886, 12.818076], [-0.0, 0.001477, 21.36346], [2.9025, 2.902795, 4.272692], [2.9025, 2.903386, 12.818076], [2.9025, 2.903977, 21.36346], [2.902955, 0.000148, 2.136346], [2.902955, 0.000739, 10.68173], [2.902955, 0.00133, 19.227114], [5.804545, 2.902648, 2.136346], [-0.000455, 2.903239, 10.68173], [-0.000455, 2.90383, 19.227114], [2.902045, 0.000443, 6.409038], [2.902045, 0.001034, 14.954422], [0.000455, 2.902943, 6.409038], [0.000455, 2.903534, 14.954422], [0.000455, 2.904125, 23.499806], [1.283902, 1.632153, 25.215126], [1.282684, 1.626957, 33.421082], [1.281466, 1.621761, 41.627038], [4.129257, 1.240696, 25.80977], [4.12804, 1.2355, 34.015726], [4.126821, 1.230304, 42.221682], [4.129562, 1.24037, 0.258475], [1.675134, 4.564956, 25.29282], [1.673916, 4.55976, 33.498776], [1.672698, 4.554564, 41.704732], [4.520488, 4.173498, 25.887464], [4.51927, 4.168302, 34.09342], [4.518052, 4.163106, 42.299376], [4.520793, 4.173172, 0.336169], [0.399671, 0.070886, 27.611358], [0.398453, 0.06569, 35.817314], [0.397235, 0.060494, 44.02327], [2.513096, 2.949532, 27.603544], [2.511879, 2.944336, 35.8095], [2.51066, 2.93914, 44.015456], [1.302122, 1.598776, 29.985741], [1.300904, 1.59358, 38.191697], [1.299686, 1.588384, 46.397653], [4.160487, 1.259162, 29.393557], [4.159269, 1.253966, 37.599513], [4.158051, 1.24877, 45.805469], [1.642685, 4.541294, 29.914989], [1.641467, 4.536098, 38.120945], [1.64025, 4.530902, 46.326901], [4.50105, 4.20168, 29.322805], [4.499832, 4.196484, 37.528761], [4.498614, 4.191288, 45.734717], [5.40472, 5.734766, 23.491232], [5.403502, 5.72957, 31.697188], [5.402284, 5.724374, 39.903144], [5.401066, 5.719178, 48.1091], [3.290077, 2.850924, 31.705002], [3.288859, 2.845728, 39.910958], [3.287641, 2.840532, 48.116914], [-0.000305, 0.000326, 25.551295], [-0.001523, -0.00487, 33.757251], [-0.002741, -0.010066, 41.963207], [2.902196, 2.902826, 25.551295], [2.900977, 2.89763, 33.757251], [2.89976, 2.892434, 41.963207], [2.9025, 2.9025, 0.0], [-0.000914, -0.002272, 29.654273], [-0.002132, -0.007468, 37.860229], [-0.00335, -0.012664, 46.066185], [2.901586, 2.900228, 29.654273], [2.900368, 2.895032, 37.860229], [2.89915, 2.889836, 46.066185], [2.926688, 5.669913, 27.607049], [2.92547, 5.664717, 35.813005], [2.924252, 5.659521, 44.018961], [5.756394, 2.824389, 27.61015], [5.755176, 2.819193, 35.816106], [5.753958, 2.813997, 44.022062], [2.877703, 0.135739, 23.495541], [2.876484, 0.130543, 31.701497], [2.875266, 0.125347, 39.907453], [2.874049, 0.120151, 48.113409], [0.046778, 2.976067, 31.698396], [0.04556, 2.970871, 39.904352], [0.044342, 2.965675, 48.110308]]}, "structure_after_relaxing_A": {"symbols": ["O", "O", "O", "O", "O", "O", "O", "O", "O", "O", "O", "O", "O", "O", "O", "O", "O", "O", "O", "O", "O", "O", "O", "O", "O", "O", "O", "O", "O", "O", "O", "O", "O", "Zr", "Zr", "Zr", "Zr", "Zr", "Zr", "Zr", "Zr", "Zr", "Zr", "Zr", "Ba", "Ba", "Ba", "Ba", "Ba", "Ba", "Ba", "Ba", "Ba", "Ba", "Ba", "O", "O", "O", "O", "O", "O", "O", "O", "O", "O", "O", "O", "O", "O", "O", "O", "O", "O", "O", "O", "O", "O", "O", "O", "O", "O", "O", "O", "O", "O", "O", "O", "O", "O", "O", "O", "O", "O", "O", "Zr", "Zr", "Zr", "Hf", "Hf", "Hf", "Hf", "Hf", "Hf", "Hf", "Hf", "Hf", "Hf", "Sr", "Sr", "Sr", "Pb", "Pb", "Pb", "Sr", "Sr", "Sr", "Sr", "Pb", "Pb", "Pb"], "cell": [[5.805, 0.0, 0.0], [0.0, 5.805, 0.0], [-0.003958, -0.015262, 50.169163]], "positions": [[1.306041, 1.609156, 50.049103], [1.270176, 1.632923, 8.545154], [1.270425, 1.634911, 17.069074], [4.172676, 1.270759, 8.545614], [4.180411, 1.282062, 17.101484], [1.669659, 4.554331, 50.049013], [1.632324, 4.535423, 8.545154], [1.629742, 4.53651, 17.070886], [4.534824, 4.173259, 8.545614], [4.525327, 4.185438, 17.10315], [0.090514, 0.013996, 2.147687], [0.000801, 0.000739, 10.68173], [0.046169, -0.002902, 19.221743], [2.813316, 2.912897, 2.135562], [2.901699, 2.903239, 10.68173], [2.850993, 2.895757, 19.222419], [1.628534, 1.275346, 4.317521], [1.632324, 1.271055, 12.818305], [1.671676, 1.229968, 21.491722], [4.519499, 1.615409, 4.246821], [4.534824, 1.633218, 12.817846], [4.572174, 1.669299, 21.2474], [1.277053, 4.177424, 4.317657], [1.270176, 4.173555, 12.818305], [1.258005, 4.161852, 21.394382], [4.191516, 4.516184, 4.243429], [4.172676, 4.535718, 12.817846], [4.125806, 4.581276, 21.339319], [5.786799, 0.002736, 6.413377], [-0.000801, 0.001034, 14.954422], [2.92171, 2.906326, 6.411061], [2.903301, 2.903534, 14.954422], [3.062352, 2.849321, 23.461784], [-0.013988, 0.03583, 0.021436], [0.0, 0.000591, 8.545384], [0.003694, 0.004545, 17.086058], [2.9025, 2.903091, 8.545384], [2.898377, 2.905631, 17.088083], [0.008129, -0.00076, 4.280688], [0.0, 0.000886, 12.818076], [-0.006442, 0.007085, 21.354325], [2.897121, 2.902126, 4.275663], [2.9025, 2.903386, 12.818076], [2.915386, 2.903653, 21.360483], [2.905014, -7.2e-05, 2.149023], [2.902955, 0.000739, 10.68173], [2.902759, 0.007879, 19.228883], [5.807349, 2.897827, 2.160171], [-0.000455, 2.903239, 10.68173], [0.002876, 2.917146, 19.199749], [2.906179, -0.004129, 6.411312], [2.902045, 0.001034, 14.954422], [-0.002, 2.898554, 6.412405], [0.000455, 2.903534, 14.954422], [0.011474, 2.92007, 23.44622], [1.283653, 1.620529, 25.408279], [1.282684, 1.626957, 33.421082], [1.297545, 1.599249, 41.640097], [4.115931, 1.193586, 25.692561], [4.12804, 1.2355, 34.015726], [4.112148, 1.214945, 42.208925], [4.150165, 1.259238, 0.126153], [1.705453, 4.565759, 25.294633], [1.673916, 4.55976, 33.498776], [1.648871, 4.530802, 41.684748], [4.568946, 4.118598, 25.742774], [4.51927, 4.168302, 34.09342], [4.51426, 4.162695, 42.274953], [4.573535, 4.144491, 0.169489], [0.348557, -0.177997, 27.617548], [0.398453, 0.06569, 35.817314], [0.366084, -0.123023, 44.023714], [2.585366, 3.016597, 27.603595], [2.511879, 2.944336, 35.8095], [2.569634, 2.971172, 44.01843], [1.313692, 1.573145, 29.93494], [1.300904, 1.59358, 38.191697], [1.334424, 1.55871, 46.351077], [4.135245, 1.226299, 29.403395], [4.159269, 1.253966, 37.599513], [4.14808, 1.222961, 45.868396], [1.617858, 4.508797, 29.946418], [1.641467, 4.536098, 38.120945], [1.661777, 4.540352, 46.314273], [4.507377, 4.182779, 29.379649], [4.499832, 4.196484, 37.528761], [4.540048, 4.154591, 45.808516], [5.587365, 5.799784, 23.456995], [5.402603, 5.68845, 31.699275], [5.402284, 5.724374, 39.903144], [5.478322, 5.625348, 48.114959], [3.293144, 2.839264, 31.708616], [3.288859, 2.845728, 39.910958], [3.244798, 2.882749, 48.129691], [0.030848, 0.010709, 25.544762], [-0.001523, -0.00487, 33.757251], [-0.012212, 0.020885, 41.952504], [2.897659, 2.882899, 25.548711], [2.900977, 2.89763, 33.757251], [2.896969, 2.89677, 41.959009], [2.911775, 2.931318, 0.019217], [-0.016175, 0.027693, 29.667082], [-0.002132, -0.007468, 37.860229], [0.012119, 0.038838, 46.064317], [2.90891, 2.901716, 29.662975], [2.900368, 2.895032, 37.860229], [2.870063, 2.89321, 46.069806], [2.910732, 5.694315, 27.580043], [2.92547, 5.664717, 35.813005], [2.912449, 5.688032, 44.038014], [5.804139, 3.054184, 27.608665], [5.755176, 2.819193, 35.816106], [5.746691, 3.037079, 44.033797], [2.946524, 0.032292, 23.449922], [2.871097, 0.134682, 31.699017], [2.875266, 0.125347, 39.907453], [2.87998, 0.121154, 48.130227], [0.043309, 3.040441, 31.688673], [0.04556, 2.970871, 39.904352], [-0.105292, 3.12843, 48.150874]]}}, "run_times": ["r²SCAN relaxation of a strained layer in the DFT code, 4 runs (20 atoms): 38 to 204 s each on 16 vCPUs (AMD EPYC, Intel Xeon).", "r²SCAN bands and permittivity of a strained layer in the DFT code, 2 runs (20 atoms): 93 to 260 s each on 16 vCPUs (Intel Xeon).", "r²SCAN, HSE06, dielectric-dependent hybrid and spin–orbit levels of a strained layer in the DFT code, 2 runs (20 atoms): 128 to 454 s each on 16 vCPUs (AMD EPYC, Intel Xeon).", "r²SCAN relaxation of the superlattice (120 atoms): 517 s on 16 vCPUs (Intel Xeon)."]}